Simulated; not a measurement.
{"formula": "ZnGeAs2", "space_group": "I-42d", "property": "stiffness", "units": {"bulk modulus": "GPa", "isotropic shear modulus": "GPa", "isotropic Young's modulus": "GPa", "elastic constant C₁₁": "GPa", "elastic constant C₁₂": "GPa", "elastic constant C₁₃": "GPa", "elastic constant C₃₃": "GPa", "elastic constant C₄₄": "GPa", "elastic constant C₆₆": "GPa"}, "notes": ["The starting structure is a measured one from the Crystallography Open Database, with 8 atoms in the primitive cell.", "A method without structure_from relaxed the crystal itself. Its time sums all of its runs on this crystal, with any search of magnetic orders. A method with structure_from starts from that ground state, whose runs its time leaves out, and so does one with relaxed_again_from, which then relaxes the crystal by its own method. Runs on elements and free atoms, which many crystals share, are mostly left out too. Machines differ, so like runs' times can differ severalfold. K-points are counted before symmetry."], "calculated": {"the local density approximation": [{"method": "LDA", "program": "our DFT code", "structure_from": "LDA", "calculation": "small strains", "values": {"bulk modulus": 73.6, "isotropic shear modulus": 42.9, "isotropic Young's modulus": 108, "isotropic Poisson's ratio": 0.256, "elastic constant C₁₁": 112, "elastic constant C₁₂": 54.3, "elastic constant C₁₃": 54.3, "elastic constant C₃₃": 112, "elastic constant C₄₄": 56.0, "elastic constant C₆₆": 55.4}, "vCPU_hours": 2.9, "longest_run": "Our DFT code, LDA relaxation in a fixed cell for the elastic constants (8 atoms, 12×12×12 k-mesh, 5 steps): 4.5 min on 16 vCPUs (Intel Xeon)"}], "GGAs": [{"method": "AM05", "program": "VASP 6.6.1", "structure_from": "AM05", "calculation": "small strains", "values": {"bulk modulus": 66.1, "isotropic shear modulus": 40.7, "isotropic Young's modulus": 101, "isotropic Poisson's ratio": 0.244, "elastic constant C₁₁": 104, "elastic constant C₁₂": 47.1, "elastic constant C₁₃": 47.7, "elastic constant C₃₃": 103, "elastic constant C₄₄": 52.8, "elastic constant C₆₆": 52.0}}, {"method": "BLYP", "program": "our DFT code", "structure_from": "BLYP", "calculation": "small strains", "values": {"bulk modulus": 48.8, "isotropic shear modulus": 34.3, "isotropic Young's modulus": 83.4, "isotropic Poisson's ratio": 0.215, "elastic constant C₁₁": 81.4, "elastic constant C₁₂": 32.2, "elastic constant C₁₃": 32.9, "elastic constant C₃₃": 80.8, "elastic constant C₄₄": 43.7, "elastic constant C₆₆": 42.5}, "vCPU_hours": 2.7, "longest_run": "Our DFT code, BLYP relaxation in a fixed cell for the elastic constants (8 atoms, 12×12×12 k-mesh, 4 steps): 4.1 min on 16 vCPUs (Intel Xeon)"}, {"method": "PBE", "program": "our DFT code", "structure_from": "PBE", "calculation": "small strains", "values": {"bulk modulus": 59.4, "isotropic shear modulus": 37.2, "isotropic Young's modulus": 92.4, "isotropic Poisson's ratio": 0.241, "elastic constant C₁₁": 93.6, "elastic constant C₁₂": 41.9, "elastic constant C₁₃": 42.6, "elastic constant C₃₃": 93.0, "elastic constant C₄₄": 48.3, "elastic constant C₆₆": 47.3}, "vCPU_hours": 2.4, "longest_run": "Our DFT code, PBE relaxation in a fixed cell for the elastic constants (8 atoms, 12×12×12 k-mesh, 5 steps): 3.5 min on 16 vCPUs (AMD EPYC)"}, {"method": "PBEsol", "program": "our DFT code", "structure_from": "PBEsol", "calculation": "small strains", "values": {"bulk modulus": 68.4, "isotropic shear modulus": 40.1, "isotropic Young's modulus": 101, "isotropic Poisson's ratio": 0.255, "elastic constant C₁₁": 105, "elastic constant C₁₂": 50.2, "elastic constant C₁₃": 50.4, "elastic constant C₃₃": 104, "elastic constant C₄₄": 52.3, "elastic constant C₆₆": 51.6}, "vCPU_hours": 2.7, "longest_run": "Our DFT code, PBEsol relaxation in a fixed cell for the elastic constants (8 atoms, 12×12×12 k-mesh, 5 steps): 2.9 min on 16 vCPUs (Intel Xeon)"}, {"method": "revPBE", "program": "our DFT code", "structure_from": "revPBE", "calculation": "small strains", "values": {"bulk modulus": 55.2, "isotropic shear modulus": 36.0, "isotropic Young's modulus": 88.8, "isotropic Poisson's ratio": 0.232, "elastic constant C₁₁": 88.8, "elastic constant C₁₂": 38.0, "elastic constant C₁₃": 38.8, "elastic constant C₃₃": 88.1, "elastic constant C₄₄": 46.5, "elastic constant C₆₆": 45.3}, "vCPU_hours": 3.4, "longest_run": "Our DFT code, revPBE relaxation in a fixed cell for the elastic constants (8 atoms, 12×12×12 k-mesh, 4 steps): 5.5 min on 16 vCPUs (Intel Xeon)"}, {"method": "RPBE", "program": "our DFT code", "structure_from": "RPBE", "calculation": "small strains", "values": {"bulk modulus": 53.7, "isotropic shear modulus": 35.6, "isotropic Young's modulus": 87.5, "isotropic Poisson's ratio": 0.229, "elastic constant C₁₁": 86.9, "elastic constant C₁₂": 36.6, "elastic constant C₁₃": 37.5, "elastic constant C₃₃": 86.3, "elastic constant C₄₄": 45.8, "elastic constant C₆₆": 44.6}, "vCPU_hours": 3.1, "longest_run": "Our DFT code, RPBE relaxation in a fixed cell for the elastic constants (8 atoms, 12×12×12 k-mesh, 4 steps): 4.4 min on 16 vCPUs (Intel Xeon)"}], "GGAs with dispersion forces": [{"method": "BEEF-vdW", "program": "VASP 6.6.1", "structure_from": "BEEF-vdW", "calculation": "small strains", "values": {"bulk modulus": 55.3, "isotropic shear modulus": 36.0, "isotropic Young's modulus": 88.7, "isotropic Poisson's ratio": 0.233, "elastic constant C₁₁": 88.7, "elastic constant C₁₂": 38.4, "elastic constant C₁₃": 39.0, "elastic constant C₃₃": 87.5, "elastic constant C₄₄": 46.7, "elastic constant C₆₆": 45.4}}, {"method": "optB86b-vdW", "program": "VASP 6.6.1", "structure_from": "optB86b-vdW", "calculation": "small strains", "values": {"bulk modulus": 63.2, "isotropic shear modulus": 38.0, "isotropic Young's modulus": 95.1, "isotropic Poisson's ratio": 0.249, "elastic constant C₁₁": 97.5, "elastic constant C₁₂": 45.7, "elastic constant C₁₃": 46.4, "elastic constant C₃₃": 97.1, "elastic constant C₄₄": 49.9, "elastic constant C₆₆": 49.0}}, {"method": "optB88-vdW", "program": "VASP 6.6.1", "structure_from": "optB88-vdW", "calculation": "small strains", "values": {"bulk modulus": 60.1, "isotropic shear modulus": 36.9, "isotropic Young's modulus": 91.9, "isotropic Poisson's ratio": 0.245, "elastic constant C₁₁": 93.8, "elastic constant C₁₂": 43.2, "elastic constant C₁₃": 43.6, "elastic constant C₃₃": 92.9, "elastic constant C₄₄": 48.3, "elastic constant C₆₆": 47.3}}, {"method": "PBE+D3", "program": "our DFT code", "structure_from": "PBE+D3", "calculation": "small strains", "values": {"bulk modulus": 66.8, "isotropic shear modulus": 39.2, "isotropic Young's modulus": 98.4, "isotropic Poisson's ratio": 0.255, "elastic constant C₁₁": 102, "elastic constant C₁₂": 49.2, "elastic constant C₁₃": 49.5, "elastic constant C₃₃": 101, "elastic constant C₄₄": 51.8, "elastic constant C₆₆": 50.9}, "vCPU_hours": 2.7, "longest_run": "Our DFT code, PBE+D3 relaxation in a fixed cell for the elastic constants (8 atoms, 12×12×12 k-mesh, 5 steps): 3.7 min on 16 vCPUs (AMD EPYC)"}, {"method": "rev-vdW-DF2", "program": "VASP 6.6.1", "structure_from": "rev-vdW-DF2", "calculation": "small strains", "values": {"bulk modulus": 61.6, "isotropic shear modulus": 37.7, "isotropic Young's modulus": 93.8, "isotropic Poisson's ratio": 0.246, "elastic constant C₁₁": 95.7, "elastic constant C₁₂": 44.2, "elastic constant C₁₃": 44.9, "elastic constant C₃₃": 95.2, "elastic constant C₄₄": 49.3, "elastic constant C₆₆": 48.4}}, {"method": "revPBE+D3", "program": "our DFT code", "structure_from": "revPBE+D3", "calculation": "small strains", "values": {"bulk modulus": 69.9, "isotropic shear modulus": 39.7, "isotropic Young's modulus": 100, "isotropic Poisson's ratio": 0.262, "elastic constant C₁₁": 105, "elastic constant C₁₂": 52.4, "elastic constant C₁₃": 52.8, "elastic constant C₃₃": 104, "elastic constant C₄₄": 53.1, "elastic constant C₆₆": 52.1}, "vCPU_hours": 3.0, "longest_run": "Our DFT code, revPBE+D3 relaxation in a fixed cell for the elastic constants (8 atoms, 12×12×12 k-mesh, 5 steps): 4.2 min on 16 vCPUs (Intel Xeon)"}, {"method": "rVV10", "program": "VASP 6.6.1", "structure_from": "rVV10", "calculation": "small strains", "values": {"bulk modulus": 57.3, "isotropic shear modulus": 34.8, "isotropic Young's modulus": 86.8, "isotropic Poisson's ratio": 0.247, "elastic constant C₁₁": 88.8, "elastic constant C₁₂": 41.4, "elastic constant C₁₃": 41.8, "elastic constant C₃₃": 87.9, "elastic constant C₄₄": 45.7, "elastic constant C₆₆": 44.7}}, {"method": "vdW-DF-cx", "program": "VASP 6.6.1", "structure_from": "vdW-DF-cx", "calculation": "small strains", "values": {"bulk modulus": 66.3, "isotropic shear modulus": 39.1, "isotropic Young's modulus": 98.0, "isotropic Poisson's ratio": 0.254, "elastic constant C₁₁": 101, "elastic constant C₁₂": 48.1, "elastic constant C₁₃": 49.1, "elastic constant C₃₃": 101, "elastic constant C₄₄": 51.3, "elastic constant C₆₆": 50.4}}, {"method": "vdW-DF2", "program": "VASP 6.6.1", "structure_from": "vdW-DF2", "calculation": "small strains", "values": {"bulk modulus": 45.5, "isotropic shear modulus": 30.4, "isotropic Young's modulus": 74.5, "isotropic Poisson's ratio": 0.227, "elastic constant C₁₁": 73.8, "elastic constant C₁₂": 31.0, "elastic constant C₁₃": 31.5, "elastic constant C₃₃": 73.2, "elastic constant C₄₄": 39.1, "elastic constant C₆₆": 38.0}}, {"method": "vdW-DF3-opt2", "program": "VASP 6.6.1", "structure_from": "vdW-DF3-opt2", "calculation": "small strains", "values": {"bulk modulus": 62.5, "isotropic shear modulus": 37.9, "isotropic Young's modulus": 94.6, "isotropic Poisson's ratio": 0.248, "elastic constant C₁₁": 96.8, "elastic constant C₁₂": 45.1, "elastic constant C₁₃": 45.7, "elastic constant C₃₃": 96.3, "elastic constant C₄₄": 49.7, "elastic constant C₆₆": 48.8}}], "meta-GGAs": [{"method": "MS2", "program": "VASP 6.6.1", "structure_from": "MS2", "calculation": "small strains", "values": {"bulk modulus": 71.1, "isotropic shear modulus": 44.2, "isotropic Young's modulus": 110, "isotropic Poisson's ratio": 0.242, "elastic constant C₁₁": 112, "elastic constant C₁₂": 50.2, "elastic constant C₁₃": 51.5, "elastic constant C₃₃": 110, "elastic constant C₄₄": 57.6, "elastic constant C₆₆": 56.6}}, {"method": "OFR2", "program": "VASP 6.6.1", "structure_from": "OFR2", "calculation": "small strains", "values": {"bulk modulus": 67.6, "isotropic shear modulus": 42.3, "isotropic Young's modulus": 105, "isotropic Poisson's ratio": 0.241, "elastic constant C₁₁": 107, "elastic constant C₁₂": 49.6, "elastic constant C₁₃": 47.9, "elastic constant C₃₃": 103, "elastic constant C₄₄": 55.2, "elastic constant C₆₆": 54.3}}, {"method": "revTPSS", "program": "VASP 6.6.1", "structure_from": "revTPSS", "calculation": "small strains", "values": {"bulk modulus": 64.8, "isotropic shear modulus": 38.9, "isotropic Young's modulus": 97.3, "isotropic Poisson's ratio": 0.25, "elastic constant C₁₁": 100, "elastic constant C₁₂": 46.5, "elastic constant C₁₃": 47.6, "elastic constant C₃₃": 99.5, "elastic constant C₄₄": 51.0, "elastic constant C₆₆": 50.0}}, {"method": "r²SCAN", "program": "our DFT code", "structure_from": "r²SCAN", "calculation": "small strains", "values": {"bulk modulus": 69.8, "isotropic shear modulus": 44.0, "isotropic Young's modulus": 109, "isotropic Poisson's ratio": 0.24, "elastic constant C₁₁": 110, "elastic constant C₁₂": 49.1, "elastic constant C₁₃": 50.0, "elastic constant C₃₃": 110, "elastic constant C₄₄": 57.1, "elastic constant C₆₆": 55.9}, "vCPU_hours": 0.86, "longest_run": "Our DFT code, r²SCAN relaxation in a fixed cell for the elastic constants (8 atoms, 288 k-points, 4 steps): 65 s on 16 vCPUs (AMD EPYC)"}, {"method": "r²SCAN", "program": "VASP 6.6.1", "structure_from": "r²SCAN", "calculation": "small strains", "values": {"bulk modulus": 70.3, "isotropic shear modulus": 44.0, "isotropic Young's modulus": 109, "isotropic Poisson's ratio": 0.241, "elastic constant C₁₁": 111, "elastic constant C₁₂": 49.5, "elastic constant C₁₃": 50.6, "elastic constant C₃₃": 110, "elastic constant C₄₄": 57.0, "elastic constant C₆₆": 55.8}}, {"method": "r²SCAN+D3", "program": "our DFT code", "structure_from": "r²SCAN+D3", "calculation": "small strains", "values": {"bulk modulus": 72.8, "isotropic shear modulus": 44.8, "isotropic Young's modulus": 112, "isotropic Poisson's ratio": 0.245, "elastic constant C₁₁": 114, "elastic constant C₁₂": 51.8, "elastic constant C₁₃": 52.9, "elastic constant C₃₃": 113, "elastic constant C₄₄": 58.5, "elastic constant C₆₆": 57.4}, "vCPU_hours": 1.2, "longest_run": "Our DFT code, r²SCAN+D3 relaxation in a fixed cell for the elastic constants (8 atoms, 288 k-points, 5 steps): 2.6 min on 16 vCPUs (Intel Xeon)"}, {"method": "r²SCAN+D4", "program": "our DFT code", "structure_from": "r²SCAN+D4", "calculation": "small strains", "values": {"bulk modulus": 72.0, "isotropic shear modulus": 44.6, "isotropic Young's modulus": 111, "isotropic Poisson's ratio": 0.243, "elastic constant C₁₁": 113, "elastic constant C₁₂": 51.1, "elastic constant C₁₃": 52.1, "elastic constant C₃₃": 112, "elastic constant C₄₄": 58.1, "elastic constant C₆₆": 56.9}, "vCPU_hours": 1.7, "longest_run": "Our DFT code, r²SCAN+D4 relaxation in a fixed cell for the elastic constants (8 atoms, 288 k-points, 5 steps): 3.4 min on 16 vCPUs (Intel Xeon)"}, {"method": "r²SCAN+rVV10", "program": "our DFT code", "structure_from": "r²SCAN+rVV10", "calculation": "small strains", "values": {"bulk modulus": 72.6, "isotropic shear modulus": 44.2, "isotropic Young's modulus": 110, "isotropic Poisson's ratio": 0.247, "elastic constant C₁₁": 113, "elastic constant C₁₂": 52.0, "elastic constant C₁₃": 52.9, "elastic constant C₃₃": 112, "elastic constant C₄₄": 57.7, "elastic constant C₆₆": 56.6}, "vCPU_hours": 2.0, "longest_run": "Our DFT code, r²SCAN+rVV10 relaxation in a fixed cell for the elastic constants (8 atoms, 288 k-points, 5 steps): 2.4 min on 16 vCPUs (Intel Xeon)"}, {"method": "SCAN", "program": "VASP 6.6.1", "structure_from": "SCAN", "calculation": "small strains", "values": {"bulk modulus": 70.0, "isotropic shear modulus": 43.6, "isotropic Young's modulus": 108, "isotropic Poisson's ratio": 0.242, "elastic constant C₁₁": 111, "elastic constant C₁₂": 49.5, "elastic constant C₁₃": 50.2, "elastic constant C₃₃": 109, "elastic constant C₄₄": 56.4, "elastic constant C₆₆": 54.9}}], "hybrid functionals": [{"method": "B3LYP", "program": "our DFT code", "structure_from": "B3LYP", "calculation": "small strains in a hybrid", "notes": ["Our DFT code strained the relaxed crystal in B3LYP. Its stresses are corrected for a coarse k-mesh by runs of r²SCAN."], "values": {"bulk modulus": 59.5, "isotropic shear modulus": 41.5, "isotropic Young's modulus": 101, "isotropic Poisson's ratio": 0.217, "elastic constant C₁₁": 98.8, "elastic constant C₁₂": 39.2, "elastic constant C₁₃": 40.4, "elastic constant C₃₃": 98.0, "elastic constant C₄₄": 53.0, "elastic constant C₆₆": 51.5}, "vCPU_hours": 6.3, "longest_run": "Our DFT code, r²SCAN relaxation in a fixed cell for the elastic constants (8 atoms, 12×12×12 k-mesh, 5 steps): 4.8 min on 16 vCPUs (Intel Xeon)"}, {"method": "HSE06", "program": "our DFT code", "structure_from": "HSE06", "calculation": "small strains in HSE06", "notes": ["Our DFT code strained the relaxed crystal in HSE06. Its stresses are corrected for a coarse k-mesh by runs of r²SCAN."], "values": {"bulk modulus": 68.7, "isotropic shear modulus": 43.4, "isotropic Young's modulus": 107, "isotropic Poisson's ratio": 0.239, "elastic constant C₁₁": 109, "elastic constant C₁₂": 47.6, "elastic constant C₁₃": 49.3, "elastic constant C₃₃": 108, "elastic constant C₄₄": 56.2, "elastic constant C₆₆": 54.5}, "vCPU_hours": 6.5, "longest_run": "Our DFT code, HSE06 relaxation in a fixed cell for the elastic constants (8 atoms, 75 k-points, 2 steps): 6.5 min on 16 vCPUs (Intel Xeon)"}, {"method": "HSE06+D3", "program": "our DFT code", "structure_from": "HSE06+D3", "calculation": "small strains in HSE06", "notes": ["Our DFT code strained the relaxed crystal in HSE06+D3. Its stresses are corrected for a coarse k-mesh by runs of r²SCAN+rVV10."], "values": {"bulk modulus": 76.9, "isotropic shear modulus": 45.3, "isotropic Young's modulus": 114, "isotropic Poisson's ratio": 0.254, "elastic constant C₁₁": 118, "elastic constant C₁₂": 55.7, "elastic constant C₁₃": 57.2, "elastic constant C₃₃": 116, "elastic constant C₄₄": 59.8, "elastic constant C₆₆": 58.2}, "vCPU_hours": 4.5, "longest_run": "Our DFT code, r²SCAN+rVV10 relaxation in a fixed cell for the elastic constants (8 atoms, 288 k-points, 5 steps): 3.1 min on 16 vCPUs (Intel Xeon)"}, {"method": "HSEsol", "program": "our DFT code", "structure_from": "HSEsol", "calculation": "small strains in a hybrid", "notes": ["Our DFT code strained the relaxed crystal in HSEsol. Its stresses are corrected for a coarse k-mesh by runs of r²SCAN."], "values": {"bulk modulus": 74.7, "isotropic shear modulus": 45.2, "isotropic Young's modulus": 113, "isotropic Poisson's ratio": 0.248, "elastic constant C₁₁": 116, "elastic constant C₁₂": 53.0, "elastic constant C₁₃": 54.5, "elastic constant C₃₃": 116, "elastic constant C₄₄": 58.8, "elastic constant C₆₆": 57.3}, "vCPU_hours": 4.1, "longest_run": "Our DFT code, HSEsol relaxation in a fixed cell for the elastic constants (8 atoms, 75 k-points, 2 steps): 7.2 min on 16 vCPUs (AMD EPYC)"}, {"method": "PBE0", "program": "our DFT code", "structure_from": "PBE0", "calculation": "small strains in a hybrid", "notes": ["Our DFT code strained the relaxed crystal in PBE0. Its stresses are corrected for a coarse k-mesh by runs of r²SCAN."], "values": {"bulk modulus": 70.0, "isotropic shear modulus": 44.0, "isotropic Young's modulus": 109, "isotropic Poisson's ratio": 0.24, "elastic constant C₁₁": 111, "elastic constant C₁₂": 48.5, "elastic constant C₁₃": 50.3, "elastic constant C₃₃": 110, "elastic constant C₄₄": 57.1, "elastic constant C₆₆": 55.4}, "vCPU_hours": 2.9, "longest_run": "Our DFT code, PBE0 relaxation in a fixed cell for the elastic constants (8 atoms, 75 k-points, 2 steps): 3.0 min on 16 vCPUs (AMD EPYC)"}, {"method": "r²SCAN0", "program": "our DFT code", "structure_from": "r²SCAN0", "calculation": "small strains in a hybrid", "notes": ["Our DFT code strained the relaxed crystal in r²SCAN0. Its stresses are corrected for a coarse k-mesh by runs of r²SCAN."], "values": {"bulk modulus": 75.5, "isotropic shear modulus": 47.4, "isotropic Young's modulus": 118, "isotropic Poisson's ratio": 0.24, "elastic constant C₁₁": 119, "elastic constant C₁₂": 52.7, "elastic constant C₁₃": 54.2, "elastic constant C₃₃": 119, "elastic constant C₄₄": 61.4, "elastic constant C₆₆": 59.7}, "vCPU_hours": 3.4, "longest_run": "Our DFT code, r²SCAN0 relaxation in a fixed cell for the elastic constants (8 atoms, 75 k-points, 2 steps): 2.7 min on 16 vCPUs (AMD EPYC)"}, {"method": "r²SCANh", "program": "our DFT code", "structure_from": "r²SCANh", "calculation": "small strains in a hybrid", "notes": ["Our DFT code strained the relaxed crystal in r²SCANh. Its stresses are corrected for a coarse k-mesh by runs of r²SCAN."], "values": {"bulk modulus": 72.1, "isotropic shear modulus": 45.5, "isotropic Young's modulus": 113, "isotropic Poisson's ratio": 0.239, "elastic constant C₁₁": 114, "elastic constant C₁₂": 50.4, "elastic constant C₁₃": 51.7, "elastic constant C₃₃": 113, "elastic constant C₄₄": 58.9, "elastic constant C₆₆": 57.6}, "vCPU_hours": 3.3, "longest_run": "Our DFT code, r²SCANh relaxation in a fixed cell for the elastic constants (8 atoms, 75 k-points, 2 steps): 2.6 min on 16 vCPUs (AMD EPYC)"}]}, "without_a_value": [{"methods": ["small strains, on LAK in VASP"], "why": "It ran, and gave no value of this that we count. Its report says: Stiffness: no reliable result. Two cells with opposite strains lie on average 0.06 meV per atom lower than they would if their stress were linear in the strain, so the stresses give no reliable elastic constants. That happens where the atoms are about to shift off their places, and any strain of that kind tips them."}]}